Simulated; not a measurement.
{"formula": "NiAl", "space_group": "P2_13", "property": "relaxed structure and formation energy", "method": {"name": "r²SCAN", "program": "dft", "known_error": "On alloys and other crystals with few anions or none in our tests, it missed measured formation enthalpies by 0.05 eV per atom and volumes by 1.5% on average. Its competing phases and elements may have used any of our builds. Put on one zero, their energies agreed within 0.13 meV per atom in nine of ten, but about one magnetic run in fifty ended in another state."}, "notes": ["A learned potential took the relaxation's first steps, and DFT finished it. No distortion of lower symmetry was looked for, except any that an order of spins or orbitals brings, so the crystal may be unstable against one.", "The hull is built from a list of measured and predicted phases of these elements, in the same method. Most of those were relaxed by a learned potential and then loosely by DFT, which in a few left the potential's cell as it was.", "In our tests the cohesive energies of 22 transition metals missed by 0.4 eV per atom on average, and a compound carries its elements' errors in proportion.", "The states at the Fermi level are averaged over about 0.1 eV.", "The formation energy is relative to ferromagnetic fcc Ni and fcc Al."], "values": {"formation_energy_eV_per_atom": -0.642, "energy_above_hull_meV_per_atom": 34, "cohesive_energy_eV_per_atom": 4.76, "band_gap_eV": 0.0, "states_at_fermi_level_per_eV_per_atom": 0.27, "unenhanced_sommerfeld_coefficient_mJ_per_K2_per_mol_of_atoms": 0.65, "density_g_per_cm3": 5.93, "volume_Å3_per_atom": 11.99, "magnetic_order": "none", "dimensions_of_bonding": 3, "is_polar": false, "nearest_neighbours_Å": {"Ni–Al": 2.39}, "neighbours": {"Ni": "7 Al (1 at 2.39, 3 at 2.42 and 3 at 2.50 Å) and 6 Ni at 2.82 Å", "Al": "7 Ni (1 at 2.39, 3 at 2.42 and 3 at 2.50 Å) and 6 Al at 2.83 Å"}, "lowest_mixture_of_other_formulas": [{"formula": "Ni3Al4", "space_group": "Ia-3d", "share_of_atoms": 0.636, "formation_energy_eV_per_atom": -0.654, "structure_is_from": "the Materials Project"}, {"formula": "Ni5Al3", "space_group": "Cmmm", "share_of_atoms": 0.364, "formation_energy_eV_per_atom": -0.559, "structure_is_from": "the Materials Project"}], "energy_above_that_mixture_meV_per_atom": -22}, "measured": ["Measured on NiAl (CsCl structure, Pm-3m): band gap 0 eV (metallic, no gap).", "Measured on NiAl (Pm-3m): density 5.86 g/cm³.", "Measured on NiAl (B2, Pm-3m): density 5.9 g/cm³ (approximate).", "Measured on NiAl (B2, Pm-3m): formation enthalpy -120 kJ/mol.", "Measured on AlNi (Pm-3m): formation enthalpy -132.6 kJ/mol (solution calorimetry).", "Measured on AlNi (Pm-3m): formation enthalpy -118 kJ/mol.", "Measured on AlNi (Pm-3m): volume 11.96 Å³/atom (diffraction)."], "structure": {"cell": {"a": 4.578}, "sites": [["Ni", "4a", 0.1041, 0.1041, 0.1041], ["Al", "4a", 0.4054, 0.4054, 0.4054]], "relaxed_in": "r²SCAN", "before_relaxation": {"source": "a calculated one from the Alexandria database", "space_group": "P2_13", "cell": {"a": 4.623}, "sites": [["Ni", "4a", 0.1041, 0.1041, 0.1041], ["Al", "4a", 0.4055, 0.4055, 0.4055]]}}, "notes_on_the_results": {"notes": ["The crystal lies 34 meV per atom above another structure of this formula, a measured one (COD 9008802) in space group Pm-3m. That structure has a formation energy of −0.676 eV per atom and 11.7 Å³ per atom, and is listed with 2 atoms in its primitive cell. On its own mesh of k-points, that structure's gap is zero in r²SCAN.", "The relaxed crystal is itself among the listed phases, one built by analogy with a form of PdAl.", "No lower state came from starting with parallel spins.", "Its electrons could fill whole bands, but these overlap the next by at least 0.78 eV."]}, "run_times": {"relaxation_and_ground_state": ["The learned potential PET-OMat, first guess at the structure, which DFT may not use (8 atoms): 9 s on 4 vCPUs (AMD EPYC).", "r²SCAN single point, 5 runs (8 atoms): from 6 s (5×5×5 k-mesh, spin-polarised) to 11 s (432 k-points, spin-polarised, light settings) on 4 vCPUs (AMD EPYC), summing to 42 s.", "r²SCAN relaxation (8 atoms, 432 k-points, 5 steps): 14 s on 4 vCPUs (AMD EPYC).", "r²SCAN single point with band energies (8 atoms, 432 k-points, bands at 121 k-points): 14 s on 4 vCPUs (AMD EPYC).", "Together these used 5.3 vCPU-minutes."]}}